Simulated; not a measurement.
{"formula": "ScCu2Ga", "space_group": "Fm-3m", "property": "surface energy and work function", "of": {"face": "(1 0 0)", "terminations": ["2 Cu, with ScGa at 1.53 Å beneath it as cut", "ScGa, with 2 Cu at 1.53 Å beneath it as cut"]}, "method": {"name": "r²SCAN on a slab", "program": "dft", "known_error": "In our r²SCAN tests, work functions were 0.2 eV too low on average and up to 0.7 (37 faces of 16 crystals), and five elements' mean surface energies within 21% of measurement; compounds' are untested."}, "notes": ["The surface stress is rough: in our test on one face of a metal, it went from 0.8 to 1.9 N/m with the mesh and the thickness.", "The cut breaks 21.3 Cu–Ga (2.66 Å), 21.3 Sc–Cu (2.66 Å), 10.6 Cu–Cu (3.07 Å) and 10.6 Sc–Ga (3.07 Å) bonds per nm², for the two new faces together.", "The slab's two sides differ, so its energy and stress are their means, and any pair of numbers is in the order of the terminations.", "The slab is bare and stoichiometric. A learned potential (PET-OMat) chose its cut and starting positions, from which r²SCAN relaxed it, with its middle held. A reconstruction may have been missed, and no other thickness was tried."], "values": {"mean_surface_energy_J_per_m2": 1.71, "work_function_eV": [4.39, 3.63], "mean_tensile_surface_stress_averaged_over_directions_N_per_m": 2.7, "outer_atoms_move_out_from_slab_middle_A": [{"Cu": -0.04}, {"Ga": -0.08, "Sc": 0.12}]}, "structure": {"cell": {"a": 6.132}, "sites": [["Sc", "4a", 0, 0, 0], ["Cu", "8c", 0.25, 0.25, 0.25], ["Ga", "4b", 0.5, 0.5, 0.5]], "relaxed_in": "r²SCAN", "starting_structure": "a measured one from the Crystallography Open Database", "slab": {"atoms": 20, "thickness_A": 15.3, "surface_cell": {"a": 4.34, "b": 4.34, "gamma": 90.0}}}, "ground_state": {"method": "r²SCAN", "program": "dft", "energy_above_hull_meV_per_atom": 21, "magnetic_order": "none"}, "notes_on_the_results": {"notes": ["Another cut of this face gives 1.7 J/m²."]}, "run_times": {"this_property": ["The learned potential PET-OMat, first guess at the structure, which DFT may not use (4 atoms): 9 s on 4 vCPUs (AMD EPYC).", "The learned potential PET-OMat, screening and relaxations of candidate slabs, 3 runs (at most 112 atoms): from 31 s (1 face) to 2.5 min (8 faces) on 16 vCPUs, summing to 3.6 min.", "r²SCAN relaxation in a fixed cell, 4 runs (cell with vacuum): from 16 s (16 atoms, 81 k-points, 5 steps) to 41 s (40 atoms, 45 k-points, 5 steps) on 16 vCPUs (AMD EPYC), summing to 1.9 min.", "r²SCAN single point, 4 runs: from 22 s (20 atoms, 169 k-points, cell with vacuum) to 58 s (40 atoms, 91 k-points, cell with vacuum) on 16 vCPUs (AMD EPYC), summing to 2.5 min.", "r²SCAN single point, 4 runs: from 19 s (4 atoms, 3,211 k-points) to 63 s (4 atoms, 3,510 k-points) on 4 vCPUs, summing to 2.5 min.", "Together these used 2.3 vCPU-hours.", "These runs were for 4 cuts of its faces together."]}}